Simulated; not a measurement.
{"formula": "TlAg2HgF8", "space_group": "F222", "property": "magnetic ground state among collinear orders", "method": {"name": "r²SCAN", "program": "dft", "known_error": "On insulators without a U in our tests, it told rightly whether a magnet has a net moment or is an antiferromagnet in 124 of 135, missed measured ordered moments by 0.4 μB on average, and gave an order to 9 of 22 that really have none. Its competing phases and elements may have used any of our builds. Put on one zero, their energies agreed within 0.13 meV per atom in nine of ten, but about one magnetic run in fifty ended in another state."}, "notes": ["The moments are spins alone, and a site's is that within a sphere whose radius is about 0.4 of its atom's shortest bond.", "A label such as Ag2 counts that element's sites, in the structure's order.", "The values with spin–orbit coupling rest on a further run, with no atom moved and the spins started along c. All the others leave it out."], "caution": "Some of these results are doubtful; see the notes after them.", "structure": {"cell": {"a": 7.674, "b": 8.109, "c": 10.906}, "sites": [["Tl", "4a", 0, 0, 0], ["Ag", "4b", 0, 0, 0.5], ["Ag", "4c", 0.25, 0.25, 0.25], ["Hg", "4d", 0.25, 0.25, 0.75], ["F", "16k", 0.0425, 0.2417, 0.1197], ["F", "16k", 0.2296, 0.0359, 0.88]], "relaxed_in": "r²SCAN", "starting_structure": "a calculated one from the Alexandria database"}, "values": {"magnetic_order": "antiferromagnetic", "kind_of_order_is_decided_in_this_method": false, "net_moment_μB_per_formula_unit": 0.0, "site_moments_μB": {"Ag2": [0.53, -0.53], "F1": [0.09, -0.09]}, "with_spin_orbit": {"sizes_of_spin_moments_μB": {"Ag": {"from": 0.0, "to": 0.52}}}, "without_it_on_the_same_k_points": {"sizes_of_spin_moments_μB": {"Ag": {"from": 0.0, "to": 0.53}}}, "list_of_orders": [{"order": "parallel spins", "energy_meV_per_magnetic_atom": 0}, {"order": "spins opposed in 1/4 of the Ag–Ag pairs at 3.87 Å and half at 5.49 Å", "energy_meV_per_magnetic_atom": 10.2}, {"order": "spins opposed in half of the Ag–Ag pairs at 3.87 Å and none at 5.49 Å", "energy_meV_per_magnetic_atom": 19.1}, {"order": "spins opposed in half of the Ag–Ag pairs at 3.87 Å and half at 5.49 Å", "energy_meV_per_magnetic_atom": 20}]}, "ground_state": {"method": "r²SCAN", "program": "dft", "energy_above_hull_meV_per_atom": 11}, "notes_on_the_results": {"notes": ["By their coarse meshes of k-points, the list's energies can be several meV off.", "The crystal's relaxation began in space group I-4m2 with 12 atoms in the primitive cell, and didn't keep that symmetry.", "The magnetic order is undecided, since the states that were compared may fill their orbitals differently. The values are for the one that ends lowest. Spins are opposed in all of the Ag2–Ag2 pairs at 5.58 Å and in none at 6.67 Å. The spins form alternating (010) layers, 4.1 Å apart. In the usual tetragonal axes of the undistorted crystal, they are (110) layers.", "This is the lowest state found from 13 collinear starts. The list's distances and energies, per magnetic atom, are from rougher runs with fewer k-points, on the structure relaxed from parallel spins. The order that ends lowest has all at 5.49 Å opposed. With the two compared states relaxed and with the full k-points, this state lies 349 meV per magnetic atom below parallel spins. The list leaves out further states, from +21 up. The atoms that count as magnetic here are half of the Ag.", "This order ends lower than any in the list, after a relaxation that strains the crystal by up to 4.4% and shifts atoms by up to 0.34 Å.", "The starting structure's symmetry leaves electrons in a partly filled degenerate level, which this order's lower symmetry splits. Parallel spins weren't found with it split alike, so the difference between the two isn't a coupling of spins alone.", "Without a U, the gap in r²SCAN of a compound with moments on an open d shell can be several times too narrow."]}}